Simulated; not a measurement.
{"formula": "Fe3Co5", "space_group": "Fmmm", "property": "plasma frequency and Fermi velocity", "method": {"name": "r²SCAN", "program": "The DFT code and BoltzTraP2 26.3.1", "known_error": "In our tests on 28 metals, its plasma frequencies missed the measured ones by 13% in the median and were mostly too high, most of all in the magnets Fe and FeSn, at 1.7 and 2.6 times the measured."}, "notes": ["BoltzTraP2 interpolated the bands from 365 irreducible k-points. The sums over the Fermi surface are at 300 K, without spin–orbit coupling. The plasma frequency is Drude's, unscreened. All electrons are taken to have one mean free path λ, which isn't calculated. Correlations that make electrons heavier are left out.", "These are the figures of the magnetic order that is given, and can change much with that order.", "The remaining notes are on the crystal's structure and ground state.", "r²SCAN puts the magnetic metals Cr, Fe and Co too low in energy beside many of their compounds, so one that has been made can seem unstable, most of all where that element is among its competing phases.", "r²SCAN can give a metal moments that are too large, or that the real one lacks, and can choose the wrong order."], "caution": "The crystal's structure or ground state is in some doubt; see the notes after the results.", "values": {"plasma_frequency_eV": 7.56, "rms_fermi_velocity_1e5_m_per_s": 6.57, "resistivity_times_mean_free_path_1e-16_ohm_m2": 7.19, "lowest_plasma_frequency_eV": 7.52, "highest_plasma_frequency_eV": 7.6, "resistivity_times_mean_free_path_along_best_axis_1e-16_ohm_m2": 7.09, "resistivity_times_mean_free_path_along_worst_axis_1e-16_ohm_m2": 7.26, "spin_polarisation_of_current_percent": 60}, "structure": {"cell": {"a": 5.651, "b": 7.989, "c": 8.003}, "sites": [["Fe", "4a", 0, 0, 0], ["Fe", "8d", 0.25, 0, 0.25], ["Co", "4b", 0, 0, 0.5], ["Co", "8c", 0, 0.25, 0.25], ["Co", "8e", 0.25, 0.25, 0]], "relaxed_in": "r²SCAN", "starting_structure": "a calculated one from the Alexandria database"}, "ground_state": {"method": "r²SCAN", "program": "dft", "energy_above_hull_meV_per_atom": 53, "magnetic_order": "ferromagnetic"}, "notes_on_the_results": {"notes": ["The plasma frequency is 7.60 eV along b, 7.57 along c and 7.52 along a, with a root mean square of 7.56.", "The resistivity times λ is 7.09 × 10⁻¹⁶ Ω m² along b, 7.21 along c and 7.26 along a, with a harmonic mean of 7.19.", "The mean plasma frequency is 6.76 eV for the majority spin and 3.39 eV for the minority spin, which add in squares. In these sums the two spins have 0.13 and 0.45 states per eV and atom, with root-mean-square velocities of 12.5 and 3.34 × 10⁵ m/s. With one relaxation time, the current's spin polarisation is 60%, in favour of the majority spin.", "The remaining notes are on the crystal's structure and ground state.", "Another structure of this formula, one from Alexandria in space group Cmmm, lies 39 meV per atom below the crystal."]}, "run_times": {"this_property": ["r²SCAN single point with band energies, 3 runs (8 atoms, 10×10×10 k-mesh, spin-polarised): from 25 s (bands at 365 k-points) to 31 s (bands at 320 k-points) on 16 vCPUs (Intel Xeon), summing to 87 s.", "BoltzTraP2, band interpolation and Boltzmann transport, 2 runs (8 atoms, 16 bands): 33 s (136 irreducible k-points) and 36 s (365 irreducible k-points) on 4 vCPUs (Intel Xeon).", "Together these used 28 vCPU-minutes."]}}